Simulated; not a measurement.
{"formula": "Ca4GeN4", "space_group": "P-1", "property": "dielectric response", "method": {"name": "r²SCAN perturbation theory, at 0 K", "program": "dft", "known_error": "In our tests against measurements, in r²SCAN, electronic permittivities of main-group and closed-shell compounds were typically 4% too high (65 crystals), and static ones under 20 were 4% off (85, mostly measured at room temperature)."}, "notes": ["The indices and the reflectance, at normal incidence, hold well below the gap and above the vibrations, and the polarisability is by Clausius and Mossotti's relation. A single permittivity is a mean over directions, and the single index and the reflectance follow from the mean electronic permittivity. The principal indices are listed lowest first, and the birefringence is their spread.", "Tensors have x along a and y in the plane of a and b, and a Born tensor is that of the atom at its site's listed position, with a row for each direction of the field. An element's sites are numbered in the structure's order.", "The listed frequencies are harmonic, at Γ and transverse, with each degenerate set given once. Stability away from Γ wasn't calculated.", "The remaining notes are on the crystal's structure and ground state.", "The gap in r²SCAN is typically 20 to 30% too narrow, by our tests."], "caution": "Some of these results are doubtful; see the notes after them.", "structure": {"cell": {"a": 5.884, "b": 6.026, "c": 8.759, "alpha": 71.83, "beta": 80.01, "gamma": 68.28}, "sites": [["Ca", "2i", 0.2183, 0.4362, 0.3299], ["Ca", "2i", 0.2328, 0.9558, 0.1095], ["Ca", "2i", 0.2676, 0.7813, 0.5197], ["Ca", "2i", 0.2719, 0.5088, 0.9317], ["Ge", "2i", 0.279, 0.1535, 0.7478], ["N", "2i", 0.0233, 0.2923, 0.8944], ["N", "2i", 0.1008, 0.1718, 0.5815], ["N", "2i", 0.4721, 0.3666, 0.6937], ["N", "2i", 0.4867, 0.8296, 0.855]], "relaxed_in": "r²SCAN", "starting_structure": "a calculated one from the Open Quantum Materials Database"}, "values": {"static_permittivity": 16.1, "electronic_permittivity": 5.51, "ionic_permittivity": 10.6, "refractive_index": 2.35, "principal_refractive_indices": [2.312, 2.343, 2.386], "birefringence": 0.073, "reflectance_below_the_gap": 0.162, "electronic_polarisability_Å3_per_formula_unit": 19.6, "static_permittivity_tensor": [[17.6, -0.7, -1.1], [-0.7, 14.3, 1.6], [-1.1, 1.6, 16.4]], "electronic_permittivity_tensor": [[5.66, -0.1, 0.02], [-0.1, 5.38, -0.01], [0.02, -0.01, 5.49]], "born_charges_e": [{"site": "Ca1", "mean": 2.28, "tensor": [[2.26, -0.24, -0.05], [-0.09, 2.27, 0.01], [-0.12, -0.12, 2.32]]}, {"site": "Ca2", "mean": 2.29, "tensor": [[2.55, 0.05, 0.08], [0.05, 1.9, -0.22], [0.06, -0.21, 2.42]]}, {"site": "Ca3", "mean": 2.25, "tensor": [[2.31, -0.05, -0.04], [-0.19, 2.25, 0.08], [0.18, 0.22, 2.18]]}, {"site": "Ca4", "mean": 2.26, "tensor": [[2.1, 0.03, -0.01], [0.07, 2.52, 0.28], [-0.05, 0.24, 2.16]]}, {"site": "Ge", "mean": 2.75, "tensor": [[2.94, -0.09, 0.3], [-0.05, 2.75, -0.06], [0.29, -0.08, 2.56]]}, {"site": "N1", "mean": -3.01, "tensor": [[-3.03, 0.45, 0.17], [0.36, -3.01, -0.45], [0.14, -0.36, -3.0]]}, {"site": "N2", "mean": -2.92, "tensor": [[-3.16, 0.04, -0.4], [-0.12, -2.56, -0.12], [-0.66, -0.22, -3.06]]}, {"site": "N3", "mean": -2.98, "tensor": [[-3.38, -0.4, 0.22], [-0.37, -2.74, 0.1], [0.3, 0.22, -2.81]]}, {"site": "N4", "mean": -2.92, "tensor": [[-2.6, 0.22, -0.26], [0.35, -3.39, 0.37], [-0.15, 0.31, -2.76]]}], "infrared_active_frequencies_cm-1": [118, 141, 170, 182, 189, 195, 215, 234, 238, 260, 264, 294, 310, 336, 345, 379, 400, 406, 454, 488, 534, 556, 598, 672], "permittivity_that_each_adds": [0.24, 0.37, 0.32, 1.56, 0.3, 0.49, 1.01, 0.31, 0.3, 0.75, 0.14, 0.07, 0.17, 0.21, 0.21, 0.87, 0.84, 0.78, 0.45, 0.31, 0.38, 0.29, 0.2, 0.02], "other_optical_frequencies_cm-1": [114, 130, 152, 157, 167, 183, 199, 205, 219, 233, 242, 261, 286, 292, 305, 317, 339, 351, 395, 413, 434, 456, 478, 551, 580, 631, 662], "highest_polar_longitudinal_frequency_cm-1": 692}, "ground_state": {"method": "r²SCAN", "program": "dft", "energy_above_hull_meV_per_atom": 16, "magnetic_order": "none"}, "notes_on_the_results": {"notes": ["The k-mesh may be coarse for the vibrations. It wasn't refined further, since a small error in their forces would change the static permittivity by under 4%.", "Of the 10.6 that the ions add to the mean permittivity, 1.56 comes from the vibration at 182 cm⁻¹ (kinetic energy 63% Ca, 24% N and 13% Ge), 1.01 from that at 215 cm⁻¹ (72% Ca, 14% Ge and 14% N) and 0.87 from that at 379 cm⁻¹ (78% N and 13% Ge). The lowest vibration that adds 0.1 or more is at 118 cm⁻¹ (94% Ca), and adds 0.24. The polar vibrations' mean frequency, weighted by what each adds and taken over inverse squares, is 236 cm⁻¹.", "The lowest optical vibration's kinetic energy is 85% Ca and 11% N, and the highest one's 97% N.", "The structure's symmetry forbids piezoelectricity.", "The remaining notes are on the crystal's structure and ground state.", "The crystal lies 16 meV per atom above another structure of this formula, one from the Materials Project in space group P2_1/c."]}, "run_times": {"this_property": ["r²SCAN DFPT Γ-point phonons, permittivity and Born charges with their ground state (18 atoms, 60 k-points, further k-points of its own for the field's response): 1.7 min on 16 vCPUs (Intel Xeon)."]}}